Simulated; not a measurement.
{"material": "amorphous SiO₂/largely crystalline HfO₂ with an oxide layer of 75% Dy and 25% Ca", "family": "dipole layers between amorphous silica and largely crystalline hafnia", "design": {"dopant": "Ca", "codopant": "Dy", "share": 75}, "added_cations_1e14_per_cm2": {"Ca": 1.81, "Dy": 5.44}, "method": "Learned potentials made this structure. NEP89 quenched the two films, and PET-MAD relaxed them, and then, with every mass set to 25 u, melted the middle of the stack at 5000 K, held it at 3200 K for 4.5 ps, cooled it to 1400 K in 9 ps and then to 100 K, and relaxed it. r²SCAN in our DFT code at 500 eV (PAW, Γ point, dipole correction) then relaxed it for up to 12 steps, towards 0.12 eV/Å. Atoms tagged 0 stayed where the potentials put them, and those tagged 2 moved as one body. The undoped stacks' and crystalline oxides' values were calculated beforehand in our DFT code, with the same PAW files. A threshold shift is the vacuum step of a blank, which is the same stack with a layer of HfO₂, less this stack's. The learned potential is poor for open 4f shells, so it melted Y in place of Dy, and only the DFT relaxation tells the two apart. There Dy is trivalent, with its 4f electrons held in the core, so their levels are left out of the gap.", "check_against_measurements": "This method missed its check: for six elements, differences between mean shifts were 0.32 V off, where 0.25 was allowed and predicting no change gives 0.44. That supports a large change's direction, and not its size. The other quantities are unchecked. No measured shift was compared for Ca. Measured with Dy alone, in other stacks: about −0.25 V from a 1 nm cap, of which an unknown share reached the interface (Van Elshocht et al., Journal of Vacuum Science and Technology B 27, 209, 2009).", "limits": "There is no silicon channel, gate metal or fixed charge, and the layer was put at the interface by hand. The potentials have no explicit long-range electrostatics. PET-MAD's energies favour large dipoles more than r²SCAN's do, so it probably exaggerates differences between layers. The slab's free faces can set its gap. The melt's height is fixed by an assumed volume for each oxide, which the added thickness mostly repeats.", "note": "This is one small glass. Its step scatters from glass to glass by 0.6 to 1.2 V, depending on the layer, so only the mean of many is a prediction. A state's shares are as our DFT code divides it among the atoms, and another division would give other shares.", "caution": "Some of these results are doubtful; see the notes after them.", "zero_of_the_shifts": "The blank only adds HfO₂ to HfO₂, which should shift nothing, yet its vacuum step lies 0.26 ± 0.05 V from that of the stack with no layer, for an unknown cause. So the zero of these shifts is unsure by about that much, and those from the blank were mostly more negative than the measured ones.", "threshold_shift_of_all_cells_V": {"mean": -0.595, "standard_error": 0.078, "cells": 128, "mean_from_the_stack_with_no_layer": -0.33}, "r2SCAN": {"vacuum_step_hafnia_less_silica_eV": -1.89, "slab_gap_eV": 4.062, "highest_filled_state_shares": {"Si": 0.03, "O": 0.95, "Hf": 0.0, "Dy": 0.02, "Ca": 0.0}, "lowest_empty_state_shares": {"Si": 0.0, "O": 0.44, "Hf": 0.53, "Dy": 0.02, "Ca": 0.0}, "threshold_shift_V": -0.512, "largest_force_left_eV_per_angstrom": 0.133, "dopants": {"Ca": {"effective_coordination_number": 4.67, "oxygen_bond_angstrom": 2.326, "share_of_its_oxygens_on_Si": 0.7, "share_of_its_oxygens_on_Hf": 0.4}, "Dy": {"effective_coordination_number": 5.28, "oxygen_bond_angstrom": 2.281, "share_of_its_oxygens_on_Si": 0.61, "share_of_its_oxygens_on_Hf": 0.5}}, "Si_O_Si_bridges": 39, "oxygens_on_one_Si": 18, "O_O_bonds": 0}, "structure_from_the_learned_potentials": {"cell_angstrom": [10.5, 10.5, 29.0], "elements": "Si O O O O O Si Si Si O O Si O O O O Si O Si O O Si Si O O O Si O O Si O O Si Si O Si O Si O O Si Si Si O O O O O Si O O O O O O O O O Si O O O Si O Si O Si O O O Si O Hf Hf Hf O O O O O O O O O O O O Hf Hf Hf O O Hf Hf Hf O Hf Hf O Hf Hf O O O O O Hf O O O Hf Hf O Hf O O O Hf O Hf O O O O O O O O Hf O O O O O O Hf Hf Hf O Hf O O O O Dy O Dy Dy Ca Dy O O O O O Dy Dy O O O O Ca O", "tags": "1110001011101001010110000001010001111000110010010101001010110110100101012222112221122111111211222121212111221111211122122111122222122121222111221111111111111111111", "positions_angstrom": [[7.89, 8.444, 13.324], [8.666, 6.226, 9.826], [5.206, 9.597, 10.083], [1.648, 9.165, 5.593], [3.771, 7.743, 5.215], [7.476, 1.032, 5.856], [4.674, 4.361, 13.141], [8.667, 5.42, 8.269], [8.113, 6.111, 15.496], [0.684, 9.158, 15.474], [6.731, 3.464, 10.534], [5.131, 8.196, 6.002], [0.663, 7.407, 13.623], [7.151, 5.95, 8.149], [3.136, 3.356, 7.158], [6.067, 7.182, 10.731], [9.757, 3.975, 6.246], [9.22, 9.33, 13.688], [4.71, 3.02, 7.13], [3.766, 4.239, 11.752], [2.074, 4.058, 9.516], [0.182, 9.459, 6.209], [2.316, 7.725, 5.911], [6.136, 0.165, 7.878], [9.752, 8.157, 5.871], [8.655, 4.036, 7.435], [6.038, 0.501, 6.318], [1.115, 10.143, 12.98], [9.465, 2.635, 5.441], [2.26, 3.79, 11.167], [4.958, 1.707, 6.192], [1.26, 6.576, 5.492], [10.224, 6.617, 6.056], [4.798, 8.217, 10.804], [4.133, 3.43, 14.36], [5.8, 2.215, 10.062], [3.75, 5.35, 16.56], [5.891, 5.716, 7.16], [1.317, 1.88, 8.46], [0.708, 3.971, 6.964], [6.565, 10.094, 9.317], [7.479, 3.533, 11.973], [0.189, 0.71, 8.618], [9.818, 6.382, 7.628], [7.74, 7.598, 18.092], [0.458, 9.828, 7.785], [9.933, 0.17, 5.493], [6.941, 1.003, 10.0], [9.016, 1.282, 6.209], [1.874, 2.267, 11.638], [6.062, 6.858, 5.986], [10.407, 0.508, 10.169], [9.345, 1.273, 7.83], [4.539, 5.926, 8.052], [3.587, 7.509, 9.914], [2.402, 7.455, 7.521], [8.233, 7.922, 11.826], [9.585, 5.311, 5.318], [0.333, 9.037, 13.892], [1.343, 4.928, 11.894], [4.741, 8.423, 7.573], [3.974, 8.63, 12.117], [5.683, 10.219, 14.64], [5.104, 2.772, 8.674], [7.677, 7.442, 10.361], [5.697, 9.625, 5.495], [1.774, 3.389, 8.029], [7.584, 7.145, 14.275], [5.662, 4.224, 6.56], [5.369, 9.222, 15.907], [3.788, 7.325, 8.328], [7.608, 8.826, 9.416], [4.47, 4.589, 23.345], [7.97, 9.841, 23.364], [6.22, 1.924, 22.249], [7.97, 0.809, 21.971], [2.718, 2.156, 20.156], [7.67, 4.58, 18.849], [6.222, 8.547, 23.733], [4.471, 3.336, 21.761], [7.974, 8.591, 21.778], [4.039, 10.06, 18.206], [8.025, 1.479, 18.14], [6.218, 5.736, 23.778], [6.217, 0.49, 23.785], [1.363, 7.229, 17.841], [4.486, 5.921, 13.589], [3.037, 5.903, 18.459], [4.636, 8.698, 19.542], [3.772, 3.349, 16.301], [1.588, 5.239, 19.68], [4.47, 0.808, 21.963], [0.956, 7.001, 15.865], [1.191, 3.374, 19.592], [4.47, 9.843, 23.36], [0.97, 0.81, 21.964], [0.97, 4.59, 23.351], [6.488, 6.131, 18.438], [4.473, 8.588, 21.777], [7.956, 2.855, 19.605], [7.969, 4.589, 23.349], [9.454, 6.841, 16.022], [2.72, 0.493, 23.781], [6.714, 5.936, 16.365], [6.391, 9.803, 19.408], [5.041, 2.461, 17.593], [2.722, 7.179, 22.258], [9.717, 3.297, 23.724], [1.02, 4.974, 15.435], [1.195, 10.132, 18.095], [4.415, 3.087, 19.518], [0.83, 8.488, 19.412], [9.723, 8.549, 23.734], [8.042, 8.632, 19.686], [2.817, 3.712, 18.181], [0.274, 2.882, 17.846], [7.971, 6.064, 21.965], [9.72, 1.927, 22.253], [8.565, 4.648, 14.978], [9.722, 7.18, 22.259], [2.722, 5.738, 23.778], [10.471, 2.876, 13.857], [9.853, 2.201, 20.061], [9.772, 7.435, 20.13], [2.767, 7.723, 19.977], [2.722, 3.297, 23.716], [0.966, 3.337, 21.767], [9.721, 0.492, 23.785], [2.72, 1.926, 22.247], [7.97, 3.337, 21.764], [4.672, 7.294, 18.053], [9.72, 5.737, 23.779], [0.972, 6.062, 21.965], [9.822, 1.363, 16.057], [0.971, 8.588, 21.777], [0.598, 2.946, 15.74], [0.97, 9.844, 23.36], [6.221, 7.18, 22.257], [6.219, 3.295, 23.718], [10.033, 0.94, 17.998], [6.145, 2.156, 20.102], [2.849, 7.832, 15.554], [4.472, 6.062, 21.96], [2.72, 8.55, 23.731], [4.848, 7.023, 15.498], [2.311, 1.968, 15.966], [10.181, 5.06, 13.316], [6.048, 0.451, 17.552], [2.671, 6.749, 12.44], [10.3, 1.354, 12.116], [8.614, 4.643, 12.02], [4.678, 1.692, 11.088], [8.161, 2.126, 12.474], [6.594, 9.427, 13.496], [6.24, 3.909, 13.018], [3.362, 0.449, 12.166], [2.69, 9.93, 16.354], [4.214, 0.204, 14.139], [9.56, 9.846, 19.259], [6.239, 7.314, 20.171], [6.504, 0.916, 15.366], [8.031, 2.408, 14.731], [4.769, 5.017, 19.304]]}, "structure_after_r2SCAN": {"cell_angstrom": [10.5, 10.5, 29.0], "elements": "Si O O O O O Si Si Si O O Si O O O O Si O Si O O Si Si O O O Si O O Si O O Si Si O Si O Si O O Si Si Si O O O O O Si O O O O O O O O O Si O O O Si O Si O Si O O O Si O Hf Hf Hf O O O O O O O O O O O O Hf Hf Hf O O Hf Hf Hf O Hf Hf O Hf Hf O O O O O Hf O O O Hf Hf O Hf O O O Hf O Hf O O O O O O O O Hf O O O O O O Hf Hf Hf O Hf O O O O Dy O Dy Dy Ca Dy O O O O O Dy Dy O O O O Ca O", "tags": "1110001011101001010110000001010001111000110010010101001010110110100101012222112221122111111211222121212111221111211122122111122222122121222111221111111111111111111", "positions_angstrom": [[8.035, 8.683, 13.163], [8.679, 6.236, 9.823], [5.28, 9.661, 10.052], [1.648, 9.165, 5.593], [3.771, 7.743, 5.215], [7.476, 1.032, 5.856], [5.11, 4.592, 12.801], [8.667, 5.42, 8.269], [8.328, 6.311, 15.228], [0.921, 9.356, 15.28], [7.032, 3.448, 10.239], [5.131, 8.196, 6.002], [0.736, 7.662, 13.408], [7.151, 5.95, 8.149], [3.136, 3.356, 7.158], [6.152, 7.27, 10.73], [9.757, 3.975, 6.246], [9.347, 9.566, 13.559], [4.71, 3.02, 7.13], [4.104, 4.333, 11.508], [2.13, 4.135, 9.454], [0.182, 9.459, 6.209], [2.316, 7.725, 5.911], [6.136, 0.165, 7.878], [9.752, 8.157, 5.871], [8.655, 4.036, 7.435], [6.038, 0.501, 6.318], [1.243, 10.412, 12.834], [9.465, 2.635, 5.441], [2.537, 3.96, 11.068], [4.958, 1.707, 6.192], [1.26, 6.576, 5.492], [10.224, 6.617, 6.056], [4.87, 8.288, 10.777], [4.766, 3.644, 14.088], [5.978, 2.24, 9.965], [4.038, 5.572, 16.212], [5.891, 5.716, 7.16], [1.317, 1.88, 8.46], [0.708, 3.971, 6.964], [6.646, 10.107, 9.28], [7.825, 3.514, 11.653], [0.189, 0.71, 8.618], [9.818, 6.382, 7.628], [8.059, 7.763, 17.722], [0.458, 9.828, 7.785], [9.933, 0.17, 5.493], [7.09, 1.001, 9.924], [9.016, 1.282, 6.209], [2.108, 2.448, 11.545], [6.062, 6.858, 5.986], [10.447, 0.5, 10.163], [9.345, 1.273, 7.83], [4.539, 5.926, 8.052], [3.657, 7.562, 9.914], [2.402, 7.455, 7.521], [8.394, 7.986, 11.745], [9.585, 5.311, 5.318], [0.466, 9.291, 13.714], [1.724, 5.136, 11.849], [4.741, 8.423, 7.573], [4.085, 8.782, 12.084], [5.867, 10.442, 14.387], [5.104, 2.772, 8.674], [7.745, 7.496, 10.313], [5.697, 9.625, 5.495], [1.774, 3.389, 8.029], [7.666, 7.47, 14.208], [5.662, 4.224, 6.56], [5.548, 9.432, 15.642], [3.788, 7.325, 8.328], [7.679, 8.839, 9.335], [4.881, 4.811, 22.984], [8.381, 10.064, 23.002], [6.63, 2.147, 21.888], [8.381, 1.032, 21.61], [3.119, 2.373, 19.81], [8.038, 4.786, 18.557], [6.632, 8.769, 23.372], [4.882, 3.558, 21.4], [8.384, 8.813, 21.417], [4.38, 10.271, 17.92], [8.39, 1.701, 17.761], [6.628, 5.959, 23.417], [6.627, 0.713, 23.424], [1.788, 7.542, 17.471], [4.848, 6.121, 13.29], [3.377, 6.108, 18.112], [5.011, 8.892, 19.189], [4.173, 3.577, 15.956], [1.821, 5.472, 19.228], [4.881, 1.031, 21.602], [1.171, 7.2, 15.566], [1.566, 3.584, 19.228], [4.88, 10.066, 22.999], [1.38, 1.032, 21.603], [1.38, 4.813, 22.99], [6.816, 6.297, 18.132], [4.883, 8.811, 21.416], [8.347, 3.044, 19.245], [8.379, 4.811, 22.988], [9.689, 6.968, 15.785], [3.13, 0.715, 23.42], [6.965, 5.987, 16.103], [6.773, 9.978, 19.062], [5.434, 2.712, 17.269], [3.132, 7.401, 21.897], [10.127, 3.519, 23.363], [1.298, 5.214, 15.093], [1.609, 10.397, 17.793], [4.799, 3.31, 19.184], [1.225, 8.738, 19.07], [10.134, 8.772, 23.373], [8.419, 8.797, 19.304], [3.199, 3.925, 17.87], [0.622, 3.104, 17.494], [8.381, 6.287, 21.604], [10.13, 2.15, 21.892], [8.748, 4.931, 14.517], [10.132, 7.402, 21.898], [3.132, 5.96, 23.417], [10.654, 3.145, 13.636], [10.247, 2.387, 19.707], [10.177, 7.662, 19.77], [3.156, 7.887, 19.653], [3.132, 3.52, 23.355], [1.376, 3.559, 21.406], [10.132, 0.715, 23.424], [3.131, 2.148, 21.886], [8.38, 3.56, 21.402], [5.021, 7.502, 17.687], [10.13, 5.96, 23.418], [1.382, 6.284, 21.604], [10.207, 1.556, 15.71], [1.381, 8.81, 21.416], [0.959, 3.194, 15.425], [1.38, 10.066, 22.998], [6.631, 7.402, 21.896], [6.629, 3.517, 23.357], [10.417, 1.134, 17.627], [6.535, 2.35, 19.742], [3.101, 7.94, 15.028], [4.882, 6.284, 21.599], [3.131, 8.772, 23.37], [5.187, 7.219, 15.185], [2.692, 2.275, 15.572], [10.364, 5.237, 12.94], [6.371, 0.698, 17.274], [2.854, 6.989, 12.62], [10.454, 1.642, 11.95], [9.271, 4.2, 11.449], [4.957, 1.796, 11.117], [8.236, 2.119, 12.405], [6.719, 9.647, 13.212], [6.707, 4.332, 12.56], [3.498, 0.595, 12.012], [3.068, 10.021, 15.989], [4.354, 0.413, 13.995], [9.906, 10.015, 18.818], [6.626, 7.502, 19.828], [6.738, 1.106, 15.091], [8.318, 2.61, 14.58], [5.103, 5.248, 18.988]]}, "notes_on_the_results": {"known_limit": "Where our DFT code holds a lanthanide's 4f shell in the core, it uses pslibrary's PAW files with an added f projector. That projector was set by agreement with VASP, so a repeat in VASP isn't wholly independent. "}, "run_times": ["melt and quench of 2 cells with the learned potential PET-MAD, 64 runs (163 atoms): 2,611 to 8,496 s each on 4 vCPUs (AMD EPYC, Intel Xeon).", "r²SCAN relaxation in our DFT code, 128 runs (163 atoms): 133 to 1,072 s each on 16 vCPUs (AMD EPYC, Intel Xeon).", "HSE06 single point in our DFT code, 4 runs (163 atoms): 507 to 1,267 s each on 16 vCPUs (AMD EPYC, Intel Xeon)."]}